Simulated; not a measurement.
{"formula": "CaF2", "space_group": "P4_2/mnm", "property": "dielectric response", "method": {"name": "r²SCAN perturbation theory, at 0 K", "program": "dft", "known_error": "In our tests against measurements, in r²SCAN, electronic permittivities of main-group and closed-shell compounds were typically 4% too high (65 crystals), and static ones under 20 were 4% off (85, mostly measured at room temperature)."}, "notes": ["The indices and the reflectance, at normal incidence, hold well below the gap and above the vibrations, and the polarisability is by Clausius and Mossotti's relation. A single permittivity is a mean over directions, and the single index and the reflectance follow from the mean electronic permittivity. The principal indices are listed lowest first, and the birefringence is their spread.", "Tensors have x along a and y in the plane of a and b, and a Born tensor is that of the atom at its site's listed position, with a row for each direction of the field.", "The listed frequencies are harmonic, at Γ and transverse, with each degenerate set given once. Stability away from Γ wasn't calculated.", "The remaining notes are on the crystal's structure and ground state.", "The gap of a halide in r²SCAN is typically 25 to 35% too narrow, by our tests."], "structure": {"cell": {"a": 5.165, "c": 3.561}, "sites": [["Ca", "2a", 0, 0, 0], ["F", "4f", 0.3075, 0.3075, 0]], "relaxed_in": "r²SCAN", "starting_structure": "a calculated one from the Open Quantum Materials Database"}, "values": {"static_permittivity": 6.31, "electronic_permittivity": 2.02, "ionic_permittivity": 4.29, "refractive_index": 1.42, "principal_refractive_indices": [1.412, 1.412, 1.443], "birefringence": 0.032, "reflectance_below_the_gap": 0.03, "electronic_polarisability_Å3_per_formula_unit": 2.88, "static_permittivity_tensor": [[6.79, 0, 0], [0, 6.79, 0], [0, 0, 5.37]], "electronic_permittivity_tensor": [[1.99, 0, 0], [0, 1.99, 0], [0, 0, 2.08]], "born_charges_e": [{"site": "Ca", "mean": 2.31, "tensor": [[2.23, 0.11, 0], [0.11, 2.23, 0], [0, 0, 2.47]]}, {"site": "F", "mean": -1.15, "tensor": [[-1.11, -0.34, 0], [-0.34, -1.11, 0], [0, 0, -1.24]]}], "infrared_active_frequencies_cm-1": [140, 290, 314, 354], "permittivity_that_each_adds": [2.03, 0.02, 1.1, 1.14], "other_optical_frequencies_cm-1": [40, 130, 208, 268, 327, 358, 435], "highest_polar_longitudinal_frequency_cm-1": 504}, "measured": ["Measured on CaF2 (fluorite, Fm-3m): electronic permittivity 2.05 (300 K, FT-IR reflectivity and transmittance with Lorentz fit).", "Measured on CaF2 (Fm-3m): electronic permittivity 2.05.", "Measured on CaF2 (fluorite, Fm-3m): electronic permittivity 2.06 (above 10^12 Hz).", "Measured on CaF2 (fluorite, Fm-3m): highest zone-centre phonon 320 cm⁻¹ (Raman spectroscopy).", "Measured on CaF2 (fluorite, Fm-3m): highest zone-centre phonon 323 cm⁻¹ (single crystal, 300 K, Raman spectroscopy).", "Measured on CaF2 (fluorite, Fm-3m): refractive index 1.434 (visible light).", "Measured on CaF2 (cubic, Fm-3m): refractive index 1.4338 (single crystal, at 589 nm, 298 K).", "Measured on CaF2 (Fm-3m): refractive index 1.43 (typical value).", "Measured on CaF2 (Fm-3m): size of the birefringence 0.0025 (evaporated film, from columnar microstructure, optic axis normal to film).", "Measured on CaF2 (Fm-3m): static permittivity 6.7.", "Measured on CaF2 (cubic, Fm-3m): static permittivity 6.81 (single crystal, 300 K).", "Measured on CaF2 (phase not stated): static permittivity 6.8 (single crystal, 303 K, as-cleaved, at 100 Hz and 1 MHz).", "Measured on CaF2 (fluorite, Fm-3m): zone-centre LO phonon 473 cm⁻¹.", "Measured on CaF2 (fluorite, Fm-3m): zone-centre LO phonon 474 cm⁻¹ (100 K)."], "ground_state": {"method": "r²SCAN", "program": "dft", "energy_above_hull_meV_per_atom": 83, "magnetic_order": "none"}, "notes_on_the_results": {"notes": ["Of the 4.29 that the ions add to the mean permittivity, 2.03 comes from the vibration at 140 cm⁻¹ (kinetic energy 76% F and 24% Ca), 1.14 from that at 354 cm⁻¹ (72% F and 28% Ca) and 1.10 from that at 314 cm⁻¹ (51% F and 49% Ca). The polar vibrations' mean frequency, weighted by what each adds and taken over inverse squares, is 186 cm⁻¹.", "The lowest optical vibration's kinetic energy is 100% F, and the highest one's 100% F.", "The structure's symmetry forbids piezoelectricity.", "The remaining notes are on the crystal's structure and ground state.", "The crystal's relaxation began in space group Pnnm with 6 atoms in the primitive cell, and ended within 0.03 Å of the higher symmetry of space group P4_2/mnm.", "The crystal lies 83 meV per atom above another structure of this formula, a measured one (COD 2300449) in space group Fm-3m."]}, "run_times": {"this_property": ["r²SCAN DFPT Γ-point phonons, permittivity and Born charges with their ground state (6 atoms, 120 k-points, further k-points of its own for the field's response): 16 s on 16 vCPUs (Intel Xeon)."]}}